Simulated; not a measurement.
{"title": "Selective deposition: a molecule's loss from a full layer of SiMe₃(NMe₂) [(dimethylamino)trimethylsilane] on amorphous HfO₂ with 6.7 OH per nm², by heat", "notation": "A star marks what is bound to the surface. Where an atom or a bond is called the face's, it may be the layer's.", "scope": "Only a few sorts of loss were searched, and “the by-product” is whatever leaves the layer. The molecule's going back as it came isn't among them. A step that takes a proton of the face's was tried only for a molecule with one nearby. No other isomer of what leaves was searched.", "series": [{"series": "Selective deposition: a molecule's loss from a layer of SiMe₃(NMe₂) [(dimethylamino)trimethylsilane] on each surface, by heat", "what_changes": "the surface"}, {"series": "Selective deposition: a molecule's loss from a layer of each inhibitor on amorphous HfO₂ with 6.7 OH per nm², by heat", "what_changes": "the inhibitor"}], "method": {"slab": "The slab was cut from a glass that the learned potential PET-MAD-S 1.6 quenched from the melt, and that r²SCAN+rVV10 relaxed to zero stress. Its lower part is held, and carries three split water molecules. That potential placed the water, and annealed the slab, and r²SCAN+rVV10 then chose among several forms. It carries a layer of SiC₃H₉ from SiMe₃(NMe₂), held by Si–O bonds, in place of some of the face's H (SiMe₃(NMe₂) + H* → SiC₃H₉* + C₂H₇N), with 3 in the cell, or 2.5 per nm². Learned potentials proposed that packing, and it's full by our own criterion. For each sort of loss up to three molecules were tried, from the half that the potential finds better held (or the nearest pairs, for a disulfide), and the easiest is given. A weaker one may go sooner, and the last ones later. For this record DFT relaxed all but the 49 held atoms of the slab's 141 (Hf₂₈Si₃C₉H₃₈O₆₃), in a periodic cell of 11.05 by 10.82 Å at 92° (1.19 nm²) that is 32.5 Å high.", "dft": "Plane-wave PAW DFT, with a cutoff of 540 eV (around which the plane waves fade out), the Γ point alone, Gaussian smearing of 0.01 eV and a dipole correction. Each gas is one molecule in a box, at the same cutoff. Structures were converged on r²SCAN+rVV10's own forces, to 0.03 eV/Å unless a doubt says otherwise, by our optimiser, in which a learned potential only chooses the next point. Each energy is then a single point with a search for lower electronic states, magnetic ones included. The values in HSE06-D3(BJ), optB88-vdW, rev-vdW-DF2 and ωB97M-V are such single points on r²SCAN+rVV10's structures, and not those methods' own minima or saddles.", "search_for_reactions": "The sorts of reaction were chosen by rule, from the molecule's groups and the face's sites. Each was searched with the potential PET-MAD (PET-MAD-S 1.6, learned from r²SCAN without spin), with D3(BJ) added, from many conformers at a few sites of each kind, by climbing from half-made bonds and by driving them. DFT followed the likeliest paths of the likeliest sorts, going by their tops and by how firmly their products are held. A product is its own path's, and a lower one may lie at another site. A saddle has a negative curvature in DFT, and was followed down on both sides. No barrier was searched for between the layer and a path's own start. A lower path, or another reaction altogether, may exist.", "warnings": "The optimiser's points go through the program's interface for dynamics, which can warn of a trajectory's energy whenever the search jumps to an unrelated structure. A real change of electronic state at a given structure shows against its single point, and is then listed as a doubt.", "states": "All of these are r²SCAN+rVV10's, unless a key names another method. An atom's number is its place in the cell, and a bonded neighbour is any atom within about 1.3 times the sum of the covalent radii, which at a saddle can be a mere contact. Energies count from the surface before the step, with any arriving gas far away. An imaginary wavenumber is from DFT's curvature along a direction that the optimiser's model gave, so its size is a lower limit. A slab's gap and edges are those of the whole thin slab at its k-points, surface states and underside included, so they aren't the material's own. Where a molecule has no bound empty level, its LUMO is a state of its box. The dipole is the whole cell's, and is positive where its positive end is on top. Lists of vibrations hold the other atoms still, and so can give a smaller imaginary one. Positions are those of the molecule and the atoms that hold it, with the vacuum along +z."}, "known_errors": ["This method's transition states missed our check against measurements: r²SCAN+rVV10 put 18 of 19, mostly of small molecules on silicon and metals, lower against the gas than experiments do, and was off by 0.38 eV on average (76% of their mean size, or 3.7 decades in a rate at 250 °C), and rev-vdW-DF2 by 0.30 eV (59%). A second check judged r²SCAN+rVV10's mean errors by pass marks that we fixed beforehand. Its measurements are mostly of small molecules, and its desorptions mostly of weakly bound ones, near 200 K. The 55 free-energy barriers to desorption from metals were 22% off, mostly too high, which passes, but is no better than guessing one value for all (rev-vdW-DF2 was 30% off, mostly too low, and misses). Without Au and Ag r²SCAN+rVV10's error is 32%, which would miss. The 31 on bare oxides and graphite were 18% off, which passes (rev-vdW-DF2 was 29% off, and misses). The 20 prefactors of desorption were 1.5 decades off, mostly too high, which only just passes, but is no better than guessing one value for all. The 16 free-energy barriers to a first reaction on metals were 26% off, mostly too low, which misses (rev-vdW-DF2 was 26% off, mostly too low, and misses). The 14 free-energy barriers to a layer's decomposition on metals were 51% off, mostly too high, which misses, and is no better than guessing one value for all (rev-vdW-DF2 was 50% off, and misses). The worst was four times too high, in a perfect layer that left its fragments no free site, and 3 more layers gave no value. The 10 chances that a precursor reacts at a collision were 4.2 decades off, too high in 8, which misses, and is no better than guessing one value for all (rev-vdW-DF2 was 4.0 decades off, too high in 8, and misses). About half of those references are our estimates from the dose that saturates a face, whereas the calculation is for its best site. The 12 chances that H₂ or CH₄ reacts at a collision with a metal were 1.6 decades off, too high in 12, which passes (rev-vdW-DF2 was 1.0 decades off, too high in 10, and passes). The 43 full layers' densities were 27% off, which misses. On metals the outcome was right for 42 of 43 molecules that react on heating, and 18 of 27 that leave whole, which misses. Another 5 of its slowest cases hadn't ended. No rate was checked for a precursor of Mo, Ru or Hf, on a native oxide, or for any precursor on a layer.", "Outside the rates, energies are electronic ones, extrapolated to no smearing, with no zero-point, thermal or entropy terms and no spin–orbit coupling. They hold for this slab and coverage, and the slab's size wasn't varied for this case.", "The layer is one small, perfect patch, and its neighbours' rearranging adds noise to every energy. A molecule beside a gap, a step or an earlier loss may go much sooner. One that has made further bonds to the face or to its neighbours, which this layer leaves out, may go much later.", "These are calculated steps on ideal slabs, and no forecast of whether or where a film grows, even where the methods agree. A rule that we built on such steps called 22 of 50 published cases of selective deposition rightly (44%), where always saying “no selectivity” gets 25."], "doubts": ["This is one patch of 1.2 nm² of one glass, whose sites differ from each other and from other patches'."], "reactions": [{"sort": "leaving with a proton of the face's", "equation": "C₃H₉OSi* + H* → C₃H₁₀OSi", "reacting_bonds": {"where_the_path's_search_began": "with the proton of an OH bonded to two Hf, for the first molecule that was tried", "bonds_to_form": ["H98–O102"], "bonds_to_break": ["O72–H98"], "bonds_free_to_break_or_stay": ["O102–Hf55"]}, "outcome": "One saddle was found on the path.", "values": [{"quantity": "energy of the highest saddle, from the surface before it", "eV": {"r²SCAN+rVV10": 0.8, "HSE06-D3(BJ)": 0.8, "optB88-vdW": 0.74, "rev-vdW-DF2": 0.73, "ωB97M-V": 0.88}, "agreement": "The slab's 5 methods with dispersion agree on the sign, and span 0.15 eV, or 19% of r²SCAN+rVV10's value."}, {"quantity": "reaction energy with all the products on the surface, from the surface before it", "eV": {"r²SCAN+rVV10": 0.79, "HSE06-D3(BJ)": 0.78, "optB88-vdW": 0.72, "rev-vdW-DF2": 0.72, "ωB97M-V": 0.82}, "agreement": "The slab's 5 methods with dispersion agree on the sign, and span 0.10 eV, or 13% of r²SCAN+rVV10's value."}, {"quantity": "reaction energy with the by-product in the gas, from the surface before it", "eV": {"r²SCAN+rVV10": 2.28, "HSE06-D3(BJ)": 2.31, "optB88-vdW": 2.25, "rev-vdW-DF2": 2.02, "ωB97M-V": 2.36}, "agreement": "The slab's 5 methods with dispersion agree on the sign, and span 0.34 eV, or 15% of r²SCAN+rVV10's value."}, {"quantity": "desorption energy of the by-product, which includes the surface's relaxation afterwards, with no barrier searched for", "eV": {"r²SCAN+rVV10": 1.49, "HSE06-D3(BJ)": 1.53, "optB88-vdW": 1.53, "rev-vdW-DF2": 1.3, "ωB97M-V": 1.54}, "agreement": "The slab's 5 methods with dispersion agree on the sign, and span 0.24 eV, or 16% of r²SCAN+rVV10's value."}], "states": [{"state": "the path's start", "is": "a minimum", "energy_eV": 0.24, "lengths_Å": {"H98–O102": 2.64, "O72–H98": 0.96, "O102–Hf55": 1.96}}, {"state": "the saddle", "is": "a saddle", "energy_eV": 0.8, "lengths_Å": {"H98–O102": 1.11, "O72–H98": 1.35, "O102–Hf55": 2.19}, "angles_deg": {"O72–H98–O102": 144, "Hf55–O102–H98": 76}, "imaginary_wavenumber_per_cm": 372, "bonded_neighbours_Å": {"Hf55": "O70 2.02, O81 2.05, O72 2.14, O102 2.19, O94 2.19, O97 2.20, O51 2.30, H98 2.20", "O72": "Hf74 1.99, Hf55 2.14", "H98": "O102 1.11, Hf55 2.20", "O102": "H98 1.11, Si129 1.67, Hf55 2.19"}, "bader_charges_e": {"Hf55": 2.73, "O72": -1.33, "H98": 0.64, "O102": -1.51}, "gap_eV": {"r²SCAN+rVV10": 4.33, "HSE06-D3(BJ)": 5.38}, "dipole_e_Å": 0.6, "other_bonds_since_the_reactants": "O51–Hf55 formed"}, {"state": "the path's end", "is": "a minimum", "energy_eV": 0.79, "lengths_Å": {"H98–O102": 1.02, "O72–H98": 1.59, "O102–Hf55": 2.24}, "bonded_neighbours_Å": {"Hf55": "O70 2.02, O81 2.05, O72 2.09, O94 2.20, O97 2.20, O102 2.24, O51 2.33, H98 2.30", "O72": "Hf74 1.98, Hf55 2.09", "H98": "O102 1.02, Hf55 2.30", "O102": "H98 1.02, Si129 1.68, Hf55 2.24"}, "bader_charges_e": {"Hf55": 2.72, "O72": -1.32, "H98": 0.65, "O102": -1.49}, "gap_eV": {"r²SCAN+rVV10": 4.33, "HSE06-D3(BJ)": 5.29}, "dipole_e_Å": 0.71, "other_bonds_since_the_reactants": "O51–Hf55 formed"}, {"state": "the surface after the step", "is": "a minimum", "bonded_neighbours_Å": {"Hf55": "O72 2.00, O70 2.01, O81 2.07, O97 2.18, O51 2.18, O94 2.20", "O72": "Hf74 1.98, Hf55 2.00"}, "bader_charges_e": {"Hf55": 2.68, "O72": -1.3}, "gap_eV": {"r²SCAN+rVV10": 4.28, "HSE06-D3(BJ)": 5.36}, "band_edges_from_the_vacuum_eV": {"r²SCAN+rVV10": {"highest_filled": -5.69, "lowest_empty": -1.4}, "HSE06-D3(BJ)": {"highest_filled": -6.37, "lowest_empty": -1.02}}, "dipole_e_Å": 0.47, "other_bonds_since_the_reactants": "O51–Hf55 formed"}, {"state": "the leaving gas", "is": "a molecule of SiC₃H₁₀O", "lengths_Å": {"H98–O102": 0.96}, "bonded_neighbours_Å": {"H98": "O102 0.96", "O102": "H98 0.96, Si129 1.66"}, "bader_charges_e": {"H98": 0.58, "O102": -1.43}, "homo_lumo_gap_eV": {"r²SCAN+rVV10": 6.58, "HSE06-D3(BJ)": 6.97}}], "vibrations_at_its_top": {"method": "r²SCAN+rVV10, harmonic, with imaginary wavenumbers written as negative", "moving_atoms": "C3H10O2Si", "zero_point_energy_less_the_reactants_eV": -0.09, "wavenumbers_per_cm": [3116, 3112, 3097, 3095, 3088, 3084, 3018, 3014, 3001, 1894, 1472, 1461, 1452, 1448, 1445, 1436, 1272, 1259, 1251, 1066, 998, 905, 859, 855, 766, 757, 737, 694, 685, 664, 620, 491, 399, 367, 288, 245, 230, 221, 203, 190, 172, 163, 146, 113, 81, 63, 44, -328]}, "positions_Å": {"the saddle": "Hf55 4.18 4.57 16.68; O72 5.06 2.80 17.52; Hf74 4.93 1.41 16.09; H98 5.24 3.77 18.44; O102 5.04 4.83 18.67; Si129 5.82 5.68 19.88; C130 5.02 7.36 19.92; H131 5.50 8.01 20.65; H132 5.13 7.83 18.94; H133 3.96 7.30 20.18; C134 5.58 4.77 21.49; H135 5.93 3.74 21.41; H136 4.54 4.74 21.80; H137 6.16 5.25 22.28; C138 7.64 5.76 19.51; H139 7.83 6.32 18.60; H140 8.06 4.76 19.39; H141 8.19 6.25 20.33", "the surface after the step": "O51 3.92 2.86 15.09; Hf55 4.23 4.47 16.53; O70 5.93 5.29 15.83; O72 5.05 2.89 17.44; Hf74 4.96 1.40 16.13; O81 3.19 5.14 14.87; O94 3.32 6.38 17.12; O97 2.36 3.54 17.15"}}], "rates": {"about": "Rates are by transition-state theory, from each named method's energies on r²SCAN+rVV10's structures, with a value for each temperature. The spread is the range of the methods' logarithms. rev-vdW-DF2 and optB88-vdW are close kin, so their agreement shows little. Gases are ideal, with their translation, rigid rotation, symmetry number and spin. Calculated vibrations are r²SCAN+rVV10's harmonic ones, of the whole molecule and of the surface's light atoms that it engages. A small imaginary one counts as real, and any under 50 cm⁻¹ is raised to that. Every site is taken to cover 0.2 nm², to match the calculated one, to ignore its neighbours and to trap each molecule that strikes it while it's empty. Desorption follows from that by detailed balance. “At once” marks a constant over kT/h, about 10¹³ s⁻¹, where this theory fails and no spread is given. A reaction's rate is how fast an unreacted site is converted for good, if that were its only reaction. A layer's group that leaves as a molecule counts as lost only once it's in the gas. Tunnelling, other conformers and a weakly bound molecule's free gliding are left out, so the spread isn't the whole error. These are single steps on an ideal face, and not rates of growth.", "celsius": [150, 250, 350, 450], "reactions": [{"equation": "C₃H₉OSi* + H* → C₃H₁₀OSi", "vibrations": "calculated", "over_its_transition_state": {"log10_prefactor_per_second_at_250_C": 12.4, "arrhenius_activation_energy_eV_at_250_C": {"r²SCAN+rVV10": 0.71, "rev-vdW-DF2": 0.64, "optB88-vdW": 0.65, "HSE06-D3(BJ)": 0.7, "ωB97M-V": 0.78}, "log10_rate_constant_per_second": {"r²SCAN+rVV10": [4.0, 5.6, 6.7, 7.5], "rev-vdW-DF2": [4.8, 6.3, 7.3, 8.0], "optB88-vdW": [4.7, 6.2, 7.2, 7.9], "HSE06-D3(BJ)": [4.1, 5.7, 6.7, 7.5], "ωB97M-V": [3.1, 4.9, 6.1, 7.0], "spread": [1.7, 1.4, 1.2, 1.0]}}, "log10_reverse_rate_constant_per_second": {"r²SCAN+rVV10": ["at once", "at once", "at once", 13.2], "rev-vdW-DF2": ["at once", "at once", "at once", 13.2], "optB88-vdW": ["at once", "at once", "at once", 13.1], "HSE06-D3(BJ)": ["at once", "at once", "at once", 13.1], "ωB97M-V": [12.9, 12.9, 12.9, 12.9], "spread": [null, null, null, 0.3]}, "desorption_of_its_by_product": {"log10_prefactor_per_second_at_250_C": 18.4, "arrhenius_activation_energy_eV_at_250_C": {"r²SCAN+rVV10": 1.41, "rev-vdW-DF2": 1.22, "optB88-vdW": 1.45, "HSE06-D3(BJ)": 1.45, "ωB97M-V": 1.45}, "log10_rate_constant_per_second": {"r²SCAN+rVV10": [1.6, 4.9, 7.0, 8.6], "rev-vdW-DF2": [3.9, 6.7, 8.6, 9.9], "optB88-vdW": [1.2, 4.5, 6.7, 8.3], "HSE06-D3(BJ)": [1.1, 4.5, 6.7, 8.3], "ωB97M-V": [1.1, 4.4, 6.7, 8.3], "spread": [2.8, 2.3, 1.9, 1.6]}}, "log10_rate_per_site_per_second": {"r²SCAN+rVV10": [-7.8, -2.8, 0.5, 2.9], "rev-vdW-DF2": [-4.7, -0.3, 2.6, 4.7], "optB88-vdW": [-7.4, -2.5, 0.8, 3.1], "HSE06-D3(BJ)": [-8.2, -3.1, 0.3, 2.7], "ωB97M-V": [-8.7, -3.6, -0.1, 2.4], "spread": [4.0, 3.3, 2.7, 2.3]}}]}, "run_times": ["r²SCAN+rVV10 relaxation, with the learned potential PET-MAD choosing the steps, 2 runs (126 to 141 atoms): 80 to 131 s each on 16 vCPUs (AMD EPYC).", "r²SCAN+rVV10 single point, with a search for lower electronic states, 6 runs (126 to 141 atoms): 155 to 197 s each on 16 vCPUs (AMD EPYC).", "search for the step's paths with the learned potential PET-MAD and D3(BJ) (141 atoms): 5,206 s on 32 vCPUs (AMD EPYC).", "r²SCAN+rVV10 search for saddles and their ends in the DFT code, with the learned potential PET-MAD choosing the steps (141 atoms): 832 s on 16 vCPUs (AMD EPYC).", "r²SCAN+rVV10 relaxation of a molecule in the DFT code, with the learned potential PET-MAD choosing the steps (15 atoms): 25 s on 8 vCPUs (AMD EPYC).", "r²SCAN+rVV10 single point of a molecule in the DFT code, with a search for lower electronic states (15 atoms): 28 s on 8 vCPUs (AMD EPYC).", "rev-vdW-DF2 single point of a molecule in the DFT code, with a search for lower electronic states (15 atoms): 40 s on 8 vCPUs (AMD EPYC).", "optB88-vdW single point of a molecule in the DFT code, with a search for lower electronic states (15 atoms): 26 s on 8 vCPUs (AMD EPYC).", "HSE06-D3(BJ) single point of a molecule in the DFT code, with a search for lower electronic states (15 atoms): 36 s on 8 vCPUs (AMD EPYC).", "ωB97M-V single point of a molecule in the DFT code, with a search for lower electronic states (15 atoms): 79 s on 8 vCPUs (AMD EPYC).", "rev-vdW-DF2 single point, with a search for lower electronic states (141 atoms): 77 s on 16 vCPUs (AMD EPYC).", "optB88-vdW single point, with a search for lower electronic states (141 atoms): 107 s on 16 vCPUs (AMD EPYC).", "HSE06-D3(BJ) single point, with a search for lower electronic states (141 atoms): 26 s on one H200.", "ωB97M-V single point, with a search for lower electronic states (141 atoms): 49 s on one H200.", "rev-vdW-DF2 single points on 3 structures in the DFT code, with a search for lower electronic states (141 atoms): 259 s on 16 vCPUs (AMD EPYC).", "optB88-vdW single points on 3 structures in the DFT code, with a search for lower electronic states (141 atoms): 254 s on 16 vCPUs (AMD EPYC).", "HSE06-D3(BJ) single points on 3 structures in the DFT code, with a search for lower electronic states (141 atoms): 75 s on one H200.", "ωB97M-V single points on 3 structures in the DFT code, with a search for lower electronic states (141 atoms): 130 s on one H200.", "r²SCAN+rVV10 force constants by finite differences in the DFT code, 7 runs (126 to 141 atoms): 96 to 1,087 s each on 16 vCPUs (AMD EPYC).", "r²SCAN+rVV10 force constants by finite differences in the DFT code (15 atoms): 549 s on 8 vCPUs (AMD EPYC)."]}